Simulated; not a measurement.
{"formula": "Li2HgP4O12", "space_group": "P2_1/c", "property": "band gap", "method": {"name": "HSE06, without phonons or spin–orbit coupling, but for the values that name the coupling", "program": "dft", "known_error": "In our tests on crystals other than halides to which it gave 4 to 6 eV, HSE06 missed 14 measured band gaps by 0.4 eV on average, nearly always too narrow, and 28 edges of absorption by as much, either way."}, "notes": ["HSE06's band edges were sought on its k-mesh, at points where the ground state's bands lie at or near their edges, and where its own levels pointed to a narrower gap. So a place that symmetry doesn't fix is usually taken from those bands, and is only rough.", "The change that spin–orbit coupling makes to the gap is from HSE06 made self-consistent with it.", "Coordinates of k are in the reciprocal axes of the conventional cell."], "values": {"band_gap_eV": 5.26, "gap_type": "indirect, but nearly direct", "valence_top_at": "near k = (0.33, 0.25, −0.28)", "conduction_bottom_at": "Γ", "least_direct_gap_eV": 5.27, "least_direct_gap_at": "Γ", "band_gap_with_spin_orbit_eV": 5.2, "gap_type_with_spin_orbit": "direct, or nearly so", "least_direct_gap_with_spin_orbit_eV": 5.2}, "structure": {"cell": {"a": 9.475, "b": 10.011, "c": 9.566, "beta": 92.06}, "sites": [["Li", "4e", 0.1095, 0.1782, 0.0014], ["Li", "4e", 0.3921, 0.1779, -0.0018], ["Hg", "4e", 0.253, 0.6877, 0.5144], ["P", "4e", 0.0361, 0.6061, 0.7947], ["P", "4e", 0.2345, 0.5378, 0.2272], ["P", "4e", 0.2696, 0.0971, 0.3009], ["P", "4e", 0.498, 0.5999, 0.8009], ["O", "4e", 0.0292, 0.7276, 0.884], ["O", "4e", 0.0329, 0.6164, 0.6395], ["O", "4e", 0.0883, 0.0063, 0.6589], ["O", "4e", 0.1714, 0.5249, 0.8502], ["O", "4e", 0.24, 0.5151, 0.3833], ["O", "4e", 0.247, 0.2136, 0.3936], ["O", "4e", 0.2573, 0.114, 0.1462], ["O", "4e", 0.2646, 0.6777, 0.1851], ["O", "4e", 0.34, 0.0627, 0.6578], ["O", "4e", 0.4208, 0.0352, 0.3465], ["O", "4e", 0.4646, 0.7111, 0.8976], ["O", "4e", 0.4806, 0.616, 0.6463]], "relaxed_in": "r²SCAN", "starting_structure": "a measured one from the Crystallography Open Database"}, "ground_state": {"method": "r²SCAN", "program": "dft", "energy_above_hull_meV_per_atom": 0, "band_gap_eV": 4.02, "band_gap_with_spin_orbit_eV": 3.97, "magnetic_order": "none"}, "run_times": {"this_property": ["HSE06 single point with band energies, 2 runs (76 atoms): 21 s (4 k-points, bands at 1 k-point) and 46 s (8 k-points, bands at 5 k-points) on 32 vCPUs (AMD EPYC).", "HSE06+SOC single point with band energies (76 atoms, 4 k-points, bands at 1 k-point): 2.2 min on 32 vCPUs (AMD EPYC).", "Together these used 1.8 vCPU-hours."]}}